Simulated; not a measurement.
{"formula": "Sc2RuZn", "space_group": "P4/mmm", "property": "Bader charges", "method": {"name": "r²SCAN, with Bader's analysis of the density", "program": "our DFT code", "known_error": "In our tests on over 100 crystals, our DFT code's and VASP's mean charges of an element differed by 0.01 e in the median, and by about 0.3 e at most, in perchlorates, where our DFT code's match a calculation with all the electrons."}, "notes": ["A Bader charge is not an oxidation state: in a salt it's usually smaller, and in an alloy it also counts how the atoms share the space.", "Our own script averages the atoms' charges, and gives any maximum of the density on a bond between two like atoms of a non-metal or metalloid to those atoms.", "Electrons between the atoms, as in an electride, count as an atom's unless the density has a maximum there."], "caution": "The crystal's structure or ground state is in some doubt; see the notes after the results.", "values": {"mean_charges_e": {"Sc": 1.49, "Ru": -1.84, "Zn": -1.13}, "mean_basin_volumes_Å3": {"Sc": 11.0, "Ru": 24.9, "Zn": 22.9}}, "structure": {"cell": {"a": 3.268, "c": 6.545}, "sites": [["Sc", "2g", 0, 0, 0.2321], ["Ru", "1c", 0.5, 0.5, 0], ["Zn", "1d", 0.5, 0.5, 0.5]], "relaxed_in": "r²SCAN", "starting_structure": "a calculated one from the Open Quantum Materials Database"}, "ground_state": {"method": "r²SCAN", "program": "our DFT code", "energy_above_hull_meV_per_atom": 0, "magnetic_order": "none"}, "notes_on_the_results": {"notes": ["The remaining notes are on the crystal's structure and ground state.", "Learned potentials relaxed some other structures of this formula and put them higher, and DFT didn't calculate them, so one may still be lower."]}, "run_times": {"this_property": ["Our DFT code, r²SCAN single point with Bader charges (4 atoms, 2,800 k-points): 23 s on 4 vCPUs (AMD EPYC)."]}}